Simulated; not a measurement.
{"title": "On InF₃(01-12), one In atom takes 1 en", "sort": "ligand addition", "process": "A model of a step in thermal atomic layer etching. Materials and reagents are varied systematically, so this pair needn't be a known or workable etch.", "surface": "InF₃(01-12). The reacting atom is one of the top In atoms, chosen for its low coordination. It starts with 6 F as neighbours, of which no F is terminal.", "notation": "Each energy is that of its equation's right side less the left, so it's negative where energy is released. What isn't in square brackets is a gas. en is ethylenediamine.", "series": [{"series": "On fluorides and fluorinated surfaces, a metal atom takes 1 en", "what_changes": "the surface", "here": "InF₃(01-12)"}, {"series": "On InF₃(01-12), one In atom takes 1 of a neutral base", "what_changes": "the ligand", "here": "en"}], "method": {"slab": "The slab was cut from the crystal, at r²SCAN+rVV10's lattice, as a stoichiometric and nonpolar one whose ending the learned potential PET-MAD chose. Both its sides were relaxed in r²SCAN+rVV10 before its lowest atoms were held. As it relaxed, the face rebuilt itself, so that its top octahedra share edges in pairs, and none has a terminal F. For this record DFT relaxed all but the 24 held atoms of the slab's 96 (In₂₄F₇₂), in a periodic cell of 11.46 by 11.74 Å at 61° (1.17 nm²) that is 30 Å high.", "dft": "Plane-wave PAW DFT in our DFT code, with a cutoff of 570 eV (around which the plane waves fade out), the Γ point alone, Gaussian smearing of 0.02 eV and a dipole correction. Each gas is one molecule in a box, at the same cutoff. Structures were converged on r²SCAN+rVV10's own forces, to 0.03 eV/Å unless a doubt says otherwise, by our optimiser, in which a learned potential only chooses the next point. Each energy is then a single point with a search for lower electronic states, magnetic ones included. The values in HSE06-D3(BJ), rev-vdW-DF2, RPBE and ωB97M-V are such single points on r²SCAN+rVV10's structures, and not those methods' own minima or saddles. RPBE has no dispersion term, so can put a state that dispersion binds, as it does a large adsorbed molecule, far too high.", "search": "Each changed surface was searched with the potential PET-MAD-S 1.6, learned from r²SCAN without spin, with D3(BJ) added, in 192 to 480 relaxations from random starts, short hot dynamics, ligands placed anew and hops of anions. Only forms in which every ligand is whole and bonded to the reacting atom, and no other metal atom has moved by over 1.6 Å, were counted. Those counts include a deeper search, from new starts and with more moves of anions, for the surface without its In atom and 3 F. The vacancy was also searched without the limit on moves, which found nothing over 0.1 eV below the given form. More starts were then made from these states' forms and their relatives' (with other ligands, or more or fewer, on this slab or a like one), and most were first relaxed and ranked with a second learned potential. Such a start led DFT to the given form of [the surface without its In atom and 3 F]. This record's counts and times leave out that ranking, and the starts that weren't kept. Molecules' shapes and spins were searched with the learned potential OrbMol-v2. DFT relaxed the lowest one or few of each, and its own lowest is given. A lower form may exist.", "crystal": "The bulk crystal is InF₃ in the space group R-3c, relaxed in r²SCAN+rVV10, with a 5×5×5 mesh of k-points."}, "known_errors": ["This sort of step hasn't been checked against measurements on surfaces.", "A search with twice the effort and another seed led DFT to a form of one of the changed surfaces over 0.1 eV lower in 11 of 46 repeated cases (by up to 1.33 eV). Those repeats were made without any deeper search. On halides, slabs with 1.5 to 2.1 times the atoms changed 12 cases' energies by 0.076 eV on average (2.1% of their mean size), and by at most 0.22. VASP, on the same structures and where it found the same total moments, changed 26 cases' energies by 0.035 eV on average (1.3% of their mean size), and by at most 0.18. A finer k-mesh changed 24 cases' energies by 0.007 eV on average (0.2% of their mean size), and by at most 0.08.", "With two or more ligands on the atom, one search alone can miss a far lower form. ", "Molecules and crystals passed our check of the changes between like cases, against measured or tabulated enthalpies, which include the vibrations that these energies lack. r²SCAN+rVV10's mean errors, with their shares of the enthalpies' mean size, were 0.17 eV (5%) for 19 sublimations of halides, 0.10 eV (9%) for 13 gaseous dimers and adducts, 0.31 eV (33%) for 9 gas reactions that each exchange two to four F for Cl (half of it from InF₃ alone) and 0.33 eV (35%) for 4 reactions that form gaseous acetylacetonates. In the first two groups its values mostly lie above the enthalpies. On r²SCAN+rVV10's structures the four shares were 4, 8, 50 and 52% in HSE06-D3(BJ); 11, 10, 39 and 46% in rev-vdW-DF2; 43, 42, 41 and 53% in RPBE; 4, 5, 35 and 24% in ωB97M-V.", "Energies are electronic ones, extrapolated to no smearing, with no zero-point, thermal or entropy terms and no spin–orbit coupling. They hold for this slab and coverage, and the slab's size wasn't varied for this case.", "These are differences between minima. No barrier was calculated, nor any decomposition of the ligands, and each gas is the one written molecule, though some would condense or form larger ones."], "values": [{"quantity": "energy to take up the last ligand", "definition": "[the starting surface] + en → [the surface with 1 en on its In atom]", "eV": {"r²SCAN+rVV10": -2.52, "HSE06-D3(BJ)": -2.46, "rev-vdW-DF2": -2.43, "RPBE": -1.28, "ωB97M-V": -2.4}, "agreement": "The 4 methods with dispersion agree on the sign, and span 0.12 eV, or 5% of r²SCAN+rVV10's value. RPBE, without dispersion, has the same sign as r²SCAN+rVV10."}, {"quantity": "energy for the atom to leave with its ligands", "definition": "[the surface with 1 en on its In atom] → [the surface without its In atom and 3 F] + InF₃(en)", "eV": {"r²SCAN+rVV10": 5.08, "HSE06-D3(BJ)": 4.73, "rev-vdW-DF2": 4.25, "RPBE": 2.22, "ωB97M-V": 4.86}, "agreement": "The 4 methods with dispersion agree on the sign, and span 0.83 eV, or 16% of r²SCAN+rVV10's value. RPBE, without dispersion, has the same sign as r²SCAN+rVV10."}, {"quantity": "energy for the atom to leave as its plain halide", "definition": "[the starting surface] → [the surface without its In atom and 3 F] + InF₃", "eV": {"r²SCAN+rVV10": 4.86, "HSE06-D3(BJ)": 4.41, "rev-vdW-DF2": 3.85, "RPBE": 2.49, "ωB97M-V": 4.68}, "agreement": "The 4 methods with dispersion agree on the sign, and span 1.01 eV, or 21% of r²SCAN+rVV10's value. RPBE, without dispersion, has the same sign as r²SCAN+rVV10."}, {"quantity": "energy of the whole removal from this site", "definition": "[the starting surface] + en → [the surface without its In atom and 3 F] + InF₃(en)", "eV": {"r²SCAN+rVV10": 2.56, "HSE06-D3(BJ)": 2.27, "rev-vdW-DF2": 1.82, "RPBE": 0.94, "ωB97M-V": 2.46}, "agreement": "The 4 methods with dispersion agree on the sign, and span 0.74 eV, or 29% of r²SCAN+rVV10's value. RPBE, without dispersion, has the same sign as r²SCAN+rVV10."}, {"quantity": "energy of the whole removal from the bulk crystal", "definition": "[one In atom's share of the bulk crystal] + en → InF₃(en)", "eV": {"r²SCAN+rVV10": 1.37, "HSE06-D3(BJ)": 1.19, "rev-vdW-DF2": 0.91, "RPBE": 0.39, "ωB97M-V": 1.29}, "agreement": "The 4 methods with dispersion agree on the sign, and span 0.46 eV, or 34% of r²SCAN+rVV10's value. RPBE, without dispersion, has the same sign as r²SCAN+rVV10."}], "notes": ["With 1 en, 1 of the surface's own F has gone to a new site, and that state's energy includes this, on which the methods can differ much."], "states": {"about": "All of these are r²SCAN+rVV10's, unless a key names another method. An atom's number is its place in the cell, and a bonded neighbour is any atom within about 1.3 times the sum of the covalent radii. A slab's gap and edges are those of the whole thin slab at its k-points, surface states and underside included, so they aren't the material's own. Where a molecule has no bound empty level, its LUMO is a state of its box. The dipole is the whole cell's, and is positive where its positive end is on top. Numbers differ from state to state. Positions are those of the reacting atom, its ligands and their bonded neighbours, or of the atoms around a vacancy, with the vacuum along +z.", "each": [{"state": "the starting surface", "formula": "In₂₄F₇₂", "bonded_neighbours_Å": {"In22": "F41 2.08, F42 2.08, F74 2.09, F86 2.09, F88 2.10, F91 2.13"}, "bonds_that_tie_it_to_the_surface_Å": {"In22": [2.08, 2.08, 2.09, 2.09, 2.1, 2.13]}, "bader_charges_e": {"In22": 2.23}, "gap_eV": {"r²SCAN+rVV10": 4.75, "HSE06-D3(BJ)": 6.19}, "band_edges_from_the_vacuum_eV": {"r²SCAN+rVV10": {"highest_filled": -9.62, "lowest_empty": -4.87}, "HSE06-D3(BJ)": {"highest_filled": -10.73, "lowest_empty": -4.55}}, "dipole_e_Å": -0.01, "positions_Å": "In22 2.01 -0.08 14.93; F41 0.46 1.10 15.64; F42 1.37 0.62 13.08; F74 3.32 1.38 15.64; F86 3.42 -1.03 13.72; F88 0.45 -1.48 14.90; F91 3.22 -1.28 16.20"}, {"state": "the surface with 1 en on its In atom", "formula": "In₂₄C₂H₈N₂F₇₂", "other_starts_relaxed_by_dft_lie_higher_by_eV": [0.13, 0.16, 0.22], "bonded_neighbours_Å": {"In22": "F86 2.04, F42 2.06, F88 2.09, F41 2.11, F74 2.12, N97 2.22"}, "bonds_that_tie_it_to_the_surface_Å": {"In22": [2.04, 2.06, 2.09, 2.11, 2.12]}, "ligands'_bonds_to_metal_atoms_Å": ["en: N97–In22 2.22, N100–In23 2.21"], "rise_from_its_starting_place_Å": -0.01, "bader_charges_e": {"In22": 2.15, "N97": -1.16, "N100": -1.18, "sum over the ligands": 0.36}, "gap_eV": {"r²SCAN+rVV10": 3.88, "HSE06-D3(BJ)": 5.05}, "band_edges_from_the_vacuum_eV": {"r²SCAN+rVV10": {"highest_filled": -7.9, "lowest_empty": -4.02}, "HSE06-D3(BJ)": {"highest_filled": -8.74, "lowest_empty": -3.69}}, "dipole_e_Å": 0.49, "positions_Å": "In22 1.87 -0.10 14.92; In23 -1.20 -2.64 14.92; F41 0.14 0.91 15.57; F42 1.44 0.70 13.07; F74 3.13 1.48 15.56; F86 3.51 -1.04 14.13; F88 0.63 -1.70 14.41; N97 2.01 -0.79 17.03; C98 1.29 -1.99 17.55; C99 -0.16 -1.77 17.91; N100 -1.04 -1.44 16.77; H101 3.02 -1.03 17.07; H102 1.86 0.02 17.63; H103 1.39 -2.76 16.79; H104 1.81 -2.34 18.44; H105 -0.25 -0.98 18.67; H106 -0.53 -2.69 18.36; H107 -2.03 -1.32 17.07; H108 -0.78 -0.52 16.40"}, {"state": "en", "formula": "C₂H₈N₂", "other_starts_relaxed_by_dft_lie_higher_by_eV": [0.15], "bader_charges_e": {"N4": -1.04}}, {"state": "the surface without its In atom and 3 F", "formula": "In₂₃F₆₉", "other_starts_relaxed_by_dft_lie_higher_by_eV": [0.22, 0.49, 0.71, 0.75], "bonded_neighbours_Å": {"F41": "In21 2.05, In8 2.10", "In21": "F40 1.93, F34 2.05, F41 2.05, F81 2.09, F69 2.09", "F40": "In21 1.93", "F84": "In9 2.07, In23 2.17", "F72": "In20 2.10, In17 2.14", "In23": "F59 2.07, F75 2.09, F68 2.10, F87 2.10, F74 2.15, F84 2.17", "F87": "In23 2.10, In9 2.14", "In9": "F84 2.07, F77 2.09, F82 2.10, F88 2.10, F43 2.10, F87 2.14"}, "gap_eV": {"r²SCAN+rVV10": 3.93, "HSE06-D3(BJ)": 5.39}, "dipole_e_Å": -0.36, "positions_Å": "In9 -5.19 -0.58 14.92; In21 -0.12 1.24 14.42; In23 -7.16 -3.26 14.96; F40 -0.06 1.31 16.34; F41 1.30 0.51 13.12; F72 3.00 3.24 15.85; F84 -6.94 -1.30 14.07; F87 -6.02 -2.05 16.24"}, {"state": "InF₃(en)", "formula": "InC₂H₈N₂F₃", "other_starts_relaxed_by_dft_lie_higher_by_eV": [0.14], "bonded_neighbours_Å": {"In1": "F4 1.97, F2 1.98, F3 1.99, N8 2.34, N5 2.35"}, "bader_charges_e": {"In1": 2.02, "F2": -0.76, "F3": -0.77, "F4": -0.76, "N5": -1.1, "N8": -1.09}, "homo_lumo_gap_eV": {"r²SCAN+rVV10": 6.07, "HSE06-D3(BJ)": 6.96}, "positions_Å": "In1 7.80 8.84 7.47; F2 6.94 10.01 8.80; F3 8.99 9.64 6.09; F4 6.38 7.67 6.73; N5 9.63 9.11 8.91; C6 10.44 7.89 9.05; C7 10.44 7.14 7.72; N8 9.05 6.86 7.32; H9 9.30 9.48 9.79; H10 10.15 9.84 8.43; H11 11.46 8.09 9.36; H12 9.97 7.27 9.82; H13 10.87 7.77 6.94; H14 11.04 6.23 7.81; H15 8.64 6.09 7.84; H16 8.97 6.64 6.34"}, {"state": "InF₃", "formula": "InF₃", "bonded_neighbours_Å": {"In1": "F4 1.92, F3 1.92, F2 1.92"}, "bader_charges_e": {"In1": 2.05, "F4": -0.68}}]}, "run_times": ["r²SCAN+rVV10 relaxation in our DFT code, with the learned potential PET-MAD choosing the steps, 15 runs (92 to 108 atoms): 27 to 93 s each on 16 vCPUs (AMD EPYC, AMD EPYC 9755, Intel Xeon).", "r²SCAN+rVV10 single point in our DFT code, with a search for lower electronic states, 15 runs (92 to 108 atoms): 34 to 281 s each on 16 vCPUs (AMD EPYC, AMD EPYC 9755, Intel Xeon).", "search for low forms with the learned potential PET-MAD and D3(BJ), 5 runs (92 to 108 atoms): 1,781 to 2,732 s each on 16 vCPUs (AMD EPYC).", "search for low forms with the learned potential PET-MAD and D3(BJ) (96 atoms): 1,426 s on 32 vCPUs (AMD EPYC).", "rev-vdW-DF2 single point in our DFT code, with a search for lower electronic states, 4 runs (92 to 108 atoms): 29 to 76 s each on 16 vCPUs (AMD EPYC, AMD EPYC 9755, Intel Xeon 6975P-C).", "RPBE single point in our DFT code, with a search for lower electronic states, 4 runs (92 to 108 atoms): 19 to 56 s each on 16 vCPUs (AMD EPYC, AMD EPYC 9755).", "HSE06-D3(BJ) single point in our DFT code, with a search for lower electronic states, 2 runs (92 to 96 atoms): 15 s each on one H200.", "ωB97M-V single point in our DFT code, with a search for lower electronic states, 2 runs (92 to 96 atoms): 20 to 52 s each on one H200.", "HSE06-D3(BJ) single point in our DFT code, with a search for lower electronic states (108 atoms): 225 s on 16 vCPUs (AMD EPYC).", "ωB97M-V single point in our DFT code, with a search for lower electronic states (108 atoms): 1,526 s on 16 vCPUs (Intel Xeon).", "search for a molecule's low forms with the learned potential OrbMol-v2, 3 runs (4 to 16 atoms): 20 to 56 s each on 8 vCPUs (AMD EPYC).", "r²SCAN+rVV10 relaxation of a molecule in our DFT code, with the learned potential OrbMol-v2 choosing the steps, 5 runs (4 to 16 atoms): 18 to 54 s each on 16 vCPUs (AMD EPYC, Intel Xeon).", "r²SCAN+rVV10 single point of a molecule in our DFT code, with a search for lower electronic states, 4 runs (4 to 16 atoms): 34 to 83 s each on 8 vCPUs (AMD EPYC, AMD EPYC 9755).", "rev-vdW-DF2 single point of a molecule in our DFT code, with a search for lower electronic states, 3 runs (4 to 16 atoms): 21 to 42 s each on 8 vCPUs (AMD EPYC, Intel Xeon).", "RPBE single point of a molecule in our DFT code, with a search for lower electronic states, 3 runs (4 to 16 atoms): 11 to 28 s each on 8 vCPUs (AMD EPYC, AMD EPYC 9755).", "HSE06-D3(BJ) single point of a molecule in our DFT code, with a search for lower electronic states, 2 runs (4 to 12 atoms): 23 to 32 s each on 8 vCPUs (AMD EPYC).", "ωB97M-V single point of a molecule in our DFT code, with a search for lower electronic states, 2 runs (4 to 12 atoms): 58 to 86 s each on 8 vCPUs (AMD EPYC).", "HSE06-D3(BJ) single point in our DFT code, with a search for lower electronic states (92 atoms): 12 s on one H100.", "ωB97M-V single point in our DFT code, with a search for lower electronic states (92 atoms): 25 s on one H100.", "r²SCAN+rVV10 single point of a molecule in our DFT code, with a search for lower electronic states (16 atoms): 70 s on 16 vCPUs (AMD EPYC 9755).", "HSE06-D3(BJ) single point of a molecule in our DFT code, with a search for lower electronic states (16 atoms): 11 s on one H100.", "ωB97M-V single point of a molecule in our DFT code, with a search for lower electronic states (16 atoms): 18 s on one H100.", "r²SCAN+rVV10 single point of the bulk crystal in our DFT code, with a search for lower electronic states (8 atoms): 4 s on 16 vCPUs (AMD EPYC).", "rev-vdW-DF2 single point of the bulk crystal in our DFT code, with a search for lower electronic states (8 atoms): 5 s on 16 vCPUs (AMD EPYC).", "RPBE single point of the bulk crystal in our DFT code, with a search for lower electronic states (8 atoms): 4 s on 16 vCPUs (AMD EPYC).", "HSE06-D3(BJ) single point of the bulk crystal in our DFT code, with a search for lower electronic states (8 atoms): 83 s on 16 vCPUs (AMD EPYC).", "ωB97M-V single point of the bulk crystal in our DFT code, with a search for lower electronic states (8 atoms): 22 s on one H200."]}